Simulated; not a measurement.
{"formula": "Sr2MnRh4As3", "space_group": "P-4m2", "property": "Bader charges", "method": {"name": "r²SCAN, with Bader's analysis of the density", "program": "our DFT code", "known_error": "In our tests on over 100 crystals, our DFT code's and VASP's mean charges of an element differed by 0.01 e in the median, and by about 0.3 e at most, in perchlorates, where our DFT code's match a calculation with all the electrons."}, "notes": ["Sites are numbered by element in the order of the structure's list, and are given only where an element's atoms differ by 0.05 e or more.", "A Bader charge is not an oxidation state: in a salt it's usually smaller, and in an alloy it also counts how the atoms share the space.", "Our own script averages the atoms' charges, and gives any maximum of the density on a bond between two like atoms of a non-metal or metalloid to those atoms.", "Electrons between the atoms, as in an electride, count as an atom's unless the density has a maximum there.", "The remaining notes are on the crystal's structure and ground state.", "r²SCAN can give a metal moments that are too large, or that the real one lacks, and can choose the wrong order."], "values": {"mean_charges_e": {"Sr": 1.38, "Mn": 0.7, "Rh": -0.59, "As": -0.37}, "charges_of_unlike_sites_e": {"Rh1": -0.32, "Rh2": -0.33, "Rh3": -0.85, "As1": -0.42, "As2": -0.35}, "mean_basin_volumes_Å3": {"Sr": 17.1, "Mn": 13.0, "Rh": 20.0, "As": 19.2}}, "structure": {"cell": {"a": 4.23, "c": 10.33}, "sites": [["Sr", "2g", 0, 0.5, 0.2489], ["Mn", "1a", 0, 0, 0], ["Rh", "1c", 0.5, 0.5, 0.5], ["Rh", "1d", 0, 0, 0.5], ["Rh", "2g", 0, 0.5, 0.8715], ["As", "1b", 0.5, 0.5, 0], ["As", "2g", 0, 0.5, 0.6333]], "relaxed_in": "r²SCAN", "starting_structure": "a calculated one from the Alexandria database"}, "ground_state": {"method": "r²SCAN", "program": "our DFT code", "energy_above_hull_meV_per_atom": 24, "magnetic_order": "antiferromagnetic"}, "run_times": {"this_property": ["Our DFT code, r²SCAN single point with Bader charges (20 atoms, 243 k-points, spin-polarised): 61 s on 16 vCPUs (AMD EPYC)."]}}